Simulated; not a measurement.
{"formula": "Ag2Se", "space_group": "Pnma", "property": "band gap", "method": {"name": "HSE06, without phonons or spin–orbit coupling, but for the values that name the coupling", "program": "dft", "known_error": "In our tests on 80 compounds of Cu or Ag, HSE06 missed the measured gap by 0.35 eV on average, and was usually too narrow."}, "notes": ["HSE06's band edges were sought on its k-mesh, at points where the ground state's bands lie at or near their edges, and where its own levels pointed to a narrower gap. So a place that symmetry doesn't fix is usually taken from those bands, and is only rough.", "The change that spin–orbit coupling makes to the gap is from HSE06 made self-consistent with it.", "Coordinates of k are in the reciprocal axes of the conventional cell."], "values": {"band_gap_eV": 0.29, "gap_type": "indirect", "valence_top_at": "near k = (0, 0.09, 0.19)", "conduction_bottom_at": "near k = (0, 0.01, 0.06)", "least_direct_gap_eV": 0.36, "least_direct_gap_at": "near k = (0, 0.04, 0.1)", "band_gap_with_spin_orbit_eV": 0.26, "least_direct_gap_with_spin_orbit_eV": 0.33}, "measured": ["Measured on Ag2Se (P212121): band gap 0.15 eV.", "Measured on Ag2Se (P212121): band gap 0.2 eV (polycrystal).", "Measured on Ag2Se (P212121): band gap 0.08 eV (293 K)."], "structure": {"cell": {"a": 7.163, "b": 4.887, "c": 6.993}, "sites": [["Ag", "4c", 0.0763, 0.25, 0.2012], ["Ag", "4c", 0.3899, 0.25, 0.9292], ["Se", "4c", 0.2823, 0.25, 0.5307]], "relaxed_in": "r²SCAN", "starting_structure": "a calculated one from the Open Quantum Materials Database"}, "ground_state": {"method": "r²SCAN", "program": "dft", "energy_above_hull_meV_per_atom": 9, "band_gap_eV": 0.08, "magnetic_order": "none"}, "notes_on_the_results": {"notes": ["At their nearest, the two edges' k-points lie 0.16 Å⁻¹ apart.", "The remaining notes are on the crystal's structure and ground state.", "The crystal lies 9 meV per atom above another structure of this formula, a measured one (COD 2230972) in space group P2_12_12_1."]}, "run_times": {"this_property": ["HSE06 single point with band energies, 8 runs (12 atoms): from 33 s (45 k-points, bands at 6 k-points) to 64 s (64 k-points, bands at 14 k-points) on 16 vCPUs (AMD EPYC), summing to 7.0 min.", "HSE06 single point, 2 runs (12 atoms): 30 s (45 k-points) and 70 s (64 k-points) on 16 vCPUs (AMD EPYC).", "r²SCAN+SOC single point with band energies (12 atoms, 48 k-points, with a search for the band edges over many further k-points): 21 s on 16 vCPUs (AMD EPYC).", "HSE06+SOC single point with band energies, 3 runs (12 atoms, 45 k-points): from 3.7 min (bands at 4 k-points) to 4.7 min (bands at 18 k-points) on 32 vCPUs (AMD EPYC), summing to 13 min.", "Together these used 9.3 vCPU-hours."]}}